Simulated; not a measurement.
{"formula": "RuO(SO4)", "space_group": "C2/c", "property": "phonon spectrum", "method": {"name": "harmonic phonons by finite displacements in r²SCAN", "program": "The DFT code for the forces and phonopy 4.13 for the dynamical matrices, with our own scripts for the force constants, their interpolation and the sums", "known_error": "In our tests of r²SCAN on magnetic insulators, mostly with a U, the highest optical frequency at Γ, without any longitudinal shift, was typically 1% from the measured one and at worst 35% (17 crystals), and the entropy, which lacks the spins' part, up to 22% too low (4). Those tests had phonopy's usual interpolation, and not this one, which hasn't been tested against measurement. It's least sure for the softest sound waves, which it can make too stiff or too soft, and so for the displacements, above all in layers, chains or molecules."}, "notes": ["The force constants are from frozen waves at 6 distinct wavevectors, on a superlattice that is at least 10 Å across. One further wave was calculated apart, and the interpolation doesn't use it.", "The LO–TO splitting is from Born charges and ε∞ found by perturbation theory with PBEsol+U, on the crystal as relaxed in PBEsol+U, with a U of 3.5 eV on Ru, so the longitudinal modes and the highest frequency are less sure than the rest.", "The optical frequencies at Γ are without the shift of the longitudinal modes.", "The sums over the modes are given whether or not the crystal survives to each temperature, and leave out anharmonicity, thermal expansion and the spins' part.", "An instability between the calculated wavevectors could be missed, as could a weak one to a uniform strain.", "The Debye temperature is that of a Debye spectrum with the same mean frequency, and can lie far from the usual one, which rests on the sound waves.", "Wavevectors q are in the reciprocal axes of the conventional cell.", "The remaining notes are on the crystal's structure and ground state.", "r²SCAN can choose the wrong magnetic order, or give one to a crystal that really has none."], "caution": "Some of these results are doubtful; see the notes after them.", "values": {"has_imaginary_modes": null, "highest_frequency_cm-1": 1196, "optical_frequencies_at_gamma_cm-1": [93, 106, 146, 149, 162, 190, 225, 228, 237, 247, 305, 323, 342, 347, 347, 370, 373, 381, 395, 420, 429, 524, 533, 540, 544, 615, 624, 638, 661, 676, 825, 1017, 1023, 1036, 1050, 1069, 1075, 1117, 1139], "highest_longitudinal_frequency_at_gamma_cm-1": 1193, "frequencies_at_zone_boundary_cm-1": {"q = (1/2, 1/2, 0)": [13, 72, 90, 125, 131, 143, 148, 172, 191, 211, 232, 247, 288, 290, 300, 300, 339, 341, 378, 390, 397, 409, 411, 421, 532, 535, 537, 544, 607, 618, 650, 665, 681, 826, 1015, 1027, 1034, 1060, 1074, 1097, 1122, 1196], "q = (1/2, 1/2, 1/2)": [66, 102, 108, 124, 127, 151, 173, 187, 194, 199, 252, 267, 278, 288, 295, 310, 358, 362, 387, 390, 402, 404, 415, 423, 532, 534, 537, 538, 630, 637, 670, 675, 829, 829, 1022, 1022, 1037, 1045, 1078, 1090, 1122, 1142], "q = (1, 0, 0)": [84, 120, 122, 123, 138, 155, 157, 162, 181, 205, 213, 242, 254, 283, 325, 328, 338, 345, 367, 370, 390, 391, 422, 422, 526, 527, 540, 544, 614, 632, 633, 661, 691, 825, 1020, 1028, 1035, 1053, 1073, 1098, 1131, 1173], "q = (0, 0, 1/2)": [92, 92, 111, 111, 129, 129, 152, 152, 183, 183, 267, 267, 279, 279, 315, 315, 367, 367, 390, 390, 402, 402, 423, 423, 534, 534, 538, 538, 631, 631, 669, 669, 830, 830, 1027, 1027, 1039, 1039, 1098, 1098, 1117, 1117], "q = (1, 0, 1/2)": [94, 94, 122, 122, 168, 168, 184, 184, 195, 195, 255, 255, 282, 282, 290, 290, 361, 361, 395, 395, 400, 400, 412, 412, 530, 530, 541, 541, 626, 626, 679, 679, 829, 829, 1023, 1023, 1047, 1047, 1091, 1091, 1126, 1126]}, "dispersion_cm-1": {"(ζ, 0, 0)": {"ζ = 0": [0, 0, 0, 93, 106, 146, 149, 162, 199, 225, 229, 237, 247, 305, 327, 342, 347, 347, 373, 381, 386, 395, 420, 462, 524, 533, 540, 544, 615, 624, 638, 661, 676, 825, 1023, 1036, 1048, 1069, 1075, 1117, 1139, 1169], "ζ = 1/2*": [40, 79, 98, 134, 134, 148, 156, 165, 200, 203, 216, 260, 279, 284, 298, 324, 334, 347, 376, 389, 397, 410, 412, 428, 531, 535, 538, 540, 612, 623, 636, 669, 683, 824, 1018, 1029, 1036, 1063, 1093, 1119, 1125, 1173], "ζ = 1": [84, 120, 122, 123, 138, 155, 157, 162, 181, 205, 213, 242, 254, 283, 325, 328, 338, 345, 367, 370, 390, 391, 422, 422, 526, 527, 540, 544, 614, 632, 633, 661, 691, 825, 1020, 1028, 1035, 1053, 1073, 1098, 1131, 1173]}, "(0, ζ, 0)": {"ζ = 0": [0, 0, 0, 93, 108, 146, 149, 162, 190, 228, 231, 237, 247, 305, 323, 342, 347, 370, 371, 373, 390, 395, 420, 429, 524, 533, 540, 549, 615, 624, 638, 661, 679, 825, 1017, 1026, 1036, 1050, 1069, 1117, 1139, 1193], "ζ = 1/2*": [69, 77, 81, 110, 124, 150, 157, 160, 173, 220, 224, 266, 277, 285, 306, 341, 352, 353, 371, 372, 390, 390, 418, 431, 529, 535, 541, 542, 602, 618, 651, 662, 687, 824, 1025, 1030, 1033, 1065, 1073, 1112, 1115, 1189], "ζ = 1": [84, 120, 122, 123, 138, 155, 157, 162, 181, 205, 213, 242, 254, 283, 325, 328, 338, 345, 367, 370, 390, 391, 422, 422, 526, 527, 540, 544, 614, 632, 633, 661, 691, 825, 1020, 1028, 1035, 1053, 1073, 1098, 1131, 1173]}, "(0, 0, ζ)": {"ζ = 0": [0, 0, 0, 93, 106, 146, 149, 162, 191, 225, 234, 237, 247, 305, 324, 342, 347, 347, 372, 373, 381, 395, 420, 431, 524, 533, 540, 544, 621, 638, 661, 676, 769, 825, 1020, 1023, 1036, 1069, 1075, 1075, 1117, 1139], "ζ = 1/4*": [50, 68, 100, 108, 116, 131, 145, 157, 176, 212, 239, 256, 270, 295, 314, 333, 362, 363, 366, 386, 392, 403, 414, 431, 527, 533, 540, 541, 625, 636, 663, 675, 796, 831, 1020, 1026, 1035, 1055, 1087, 1088, 1114, 1132], "ζ = 1/2": [92, 92, 111, 111, 129, 129, 152, 152, 183, 183, 267, 267, 279, 279, 315, 315, 367, 367, 390, 390, 402, 402, 423, 423, 534, 534, 538, 538, 631, 631, 669, 669, 830, 830, 1027, 1027, 1039, 1039, 1098, 1098, 1117, 1117]}}, "density_of_states": {"bin_width_cm-1": 100, "percent_of_modes": [5, 17, 12, 17, 7, 10, 10, 1, 3, 0, 13, 6]}, "mean_frequency_cm-1": 502, "mean_frequency_by_element_cm-1": {"Ru": 255, "S": 675, "O": 516}, "debye_temperature_of_the_mean_frequency_K": 962, "widest_gap_cm-1": 164, "branch_groups": [{"branches": 24, "range_cm-1": [0, 461], "kinetic_energy_percent": {"O": 68, "Ru": 24}}, {"branches": 4, "range_cm-1": [524, 549], "kinetic_energy_percent": {"O": 85, "S": 14}}, {"branches": 6, "range_cm-1": [602, 841], "kinetic_energy_percent": {"O": 79, "S": 17}}, {"branches": 8, "range_cm-1": [1005, 1196], "kinetic_energy_percent": {"O": 69, "S": 30}}], "zero_point_energy_meV_per_atom": 93.3, "vibrational_free_energy_meV_per_atom": {"50 K": 93, "100 K": 92, "200 K": 85, "298 K": 72, "600 K": 1, "1000 K": -143}, "vibrational_entropy_J_per_K_mol_atoms": {"50 K": 1.0, "100 K": 3.7, "200 K": 9.9, "298 K": 15.5, "600 K": 28.8, "1000 K": 40.3}, "isochoric_heat_capacity_J_per_K_mol_atoms": {"50 K": 2.2, "100 K": 6.0, "200 K": 12.1, "298 K": 16.0, "600 K": 21.5, "1000 K": 23.5}, "isochoric_specific_heat_at_298_K_J_per_g_K": 0.525, "mean_on_site_force_constant_N_per_m": {"Ru": 516, "S": 1130, "O": 349}, "rms_displacement_along_one_axis_at_298_K_Å": null, "rms_displacement_along_one_axis_at_0_K_Å": null, "rms_displacement_by_axis_at_298_K_Å": null}, "structure": {"cell": {"a": 7.299, "b": 7.083, "c": 7.156, "beta": 119.5}, "sites": [["Ru", "4a", 0, 0, 0], ["S", "4e", 0, 0.3949, 0.25], ["O", "4e", 0, 0.9433, 0.25], ["O", "8f", 0.0139, 0.2803, 0.4292], ["O", "8f", 0.1807, 0.4734, 0.8326]], "relaxed_in": "r²SCAN", "starting_structure": "a calculated one from the Alexandria database"}, "ground_state": {"method": "r²SCAN", "program": "dft", "energy_above_hull_meV_per_atom": 9, "magnetic_order": "antiferromagnetic"}, "notes_on_the_results": {"notes": ["For the interpolation, each force constant, apart from the dipoles' part, which is summed by Ewald's method, is shared among its pair's periodic images, with weights that fall as the seventh power of their distance, and the shares are then adjusted to meet Born and Huang's conditions of rotational invariance and zero stress. That leaves the modes at the superlattice's own wavevectors as they were calculated.", "Calculated apart, the lowest mode is 40 cm⁻¹ at q = (0, 1/3, 0), where the interpolation gives 53.", "No mode is imaginary at the wavevectors that were calculated. Between them the interpolation dips to 16i cm⁻¹ in a few modes, which is probably its own error. Calculated directly at q = (3/5, 1/5, −1/5), where it gave 11i, the lowest mode is 25 cm⁻¹.", "The mode of 13 cm⁻¹ at q = (1/2, 1/2, 0) is within the calculation's noise of zero, and so might be imaginary.", "The zone's boundary is listed only where a wave doubles the cell. The softest mode there has 100% of its kinetic energy on O. O moves furthest.", "The displacements are unsettled and may be far off, and the sums at 50 to 200 K are less sure than the rest, since they rest on the longest waves, which the interpolation makes too soft.", "The forces are those of its calculated antiferromagnetic order at 0 K.", "The dispersion's lines are in the reciprocal axes of the conventional cell, and run from Γ up to the wave that doubles the primitive cell. A point with * is interpolated, which is least sure for the lowest branches, and can make a real mode imaginary, or an imaginary one real. At ζ = 0 the longitudinal modes have their shift for that direction. Here the interpolation may well make the lowest modes too soft.", "The remaining notes are on the crystal's structure and ground state.", "The crystal lies 9 meV per atom above another structure of this formula, one from our own calculations in space group C2/c too but with its atoms arranged differently.", "Without a U, the gap in r²SCAN of a compound with moments on an open d shell can be several times too narrow.", "The ground state leaves out spin–orbit coupling, which is strong on Ru, and can change or remove the moments, and with them the order and any gap."]}, "run_times": {"this_property": ["r²SCAN single point, 142 runs (spin-polarised): from 24 s (28 atoms, 180 k-points) to 12 min (140 atoms, 36 k-points) on 16 vCPUs, summing to 4.6 h.", "PBEsol+U single point, 2 runs (28 atoms, 32 k-points, spin-polarised): 18 to 20 s each on 4 vCPUs (AMD EPYC).", "PBEsol+U single point (28 atoms, 120 k-points, spin-polarised): 12 s on 16 vCPUs (AMD EPYC).", "PBEsol+U search for the lowest filling of the orbitals (28 atoms, 8 k-points, spin-polarised, light settings): 27 s on 4 vCPUs (AMD EPYC).", "PBEsol+U relaxation (28 atoms, 32 k-points, spin-polarised, 8 steps): 18 s on 16 vCPUs (AMD EPYC).", "PBEsol+U single point with band energies, 2 runs (28 atoms, 120 k-points, spin-polarised): 17 s (bands at 26 k-points) and 28 s (bands at 85 k-points) on 16 vCPUs (AMD EPYC).", "PBEsol+U DFPT permittivity and Born charges with their ground state (28 atoms, 72 k-points, 7×7×7 k-mesh for the density and further k-points of its own for the field's response, spin-polarised): 3.8 min on 32 vCPUs (AMD EPYC).", "phonopy, phonon spectrum and thermal properties from given force constants (14 atoms): 5 s on 4 vCPUs (AMD EPYC).", "phonopy, phonon spectrum and thermal properties from given force constants (14 atoms): 1.9 min on 1 vCPU (Intel Xeon).", "phonopy, phonon density of states from given force constants (14 atoms): 39 s on 1 vCPU (Intel Xeon).", "phonopy, phonon dispersion from given force constants (14 atoms): 1 s on 1 vCPU (Intel Xeon).", "Together these used 75 vCPU-hours."]}}